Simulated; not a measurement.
{"formula": "SiC", "space_group": "P6_3mc", "property": "point defect", "of": {"defect": "B on Si's site", "site": ["Si", "2b", "1/3", "2/3", 0.0625]}, "method": {"name": "r²SCAN supercell at one k-point, searched from several starting structures in PBEsol, corrected for its size, and set against HSE06's band edges", "program": "VASP 6.6.1, with our DFT code for the band edges and the permittivity, and pydefect 0.10.1 for the correction", "known_error": "Twenty-four acceptors' levels were 0.26 eV from measured ones on average, and mostly too deep; formation energies were 0.5 eV off for Schottky and Frenkel pairs, nearly all in halides, and a like calculation of neutral oxygen vacancies was 0.8 eV off."}, "notes": ["The remaining notes are on the crystal's structure and ground state.", "The gap in r²SCAN is typically 20 to 30% too narrow, by our tests."], "caution": "Some of these results are doubtful; see the notes after them.", "values": {"host_band_gap_eV": 2.87, "stable_charges": [0, -1], "further_charges_may_be_stable": true, "transition_levels": [{"charges": "0/-1", "above_valence_band_eV": null, "below_conduction_band_eV": null}], "formation_energy_with_fermi_level_at_valence_band_top_eV": {"+1": 2.82, "0": null, "-1": 2.95}, "formation_energy_with_fermi_level_in_mid_gap_eV": 1.51, "growth_for_these_energies": {"favours_the_defect": "most", "chemical_potentials_from_elements_at_0_K_eV": {"B": -0.16, "Si": -0.6}, "in_equilibrium_with": ["elemental C", "solid B₄C from the Materials Project"]}, "unpaired_electrons": {"0": 1, "-1": 0}}, "structure": {"cell": {"a": 3.078, "c": 40.289}, "sites": [["Si", "2a", 0, 0, 0], ["Si", "2a", 0, 0, 0.125], ["Si", "2a", 0, 0, 0.2501], ["Si", "2b", "1/3", "2/3", 0.0625], ["Si", "2b", "1/3", "2/3", 0.3125], ["Si", "2b", "1/3", "2/3", 0.4376], ["Si", "2b", "1/3", "2/3", 0.6876], ["Si", "2b", "1/3", "2/3", 0.8751], ["C", "2a", 0, 0, 0.0469], ["C", "2a", 0, 0, 0.1719], ["C", "2a", 0, 0, 0.297], ["C", "2b", "1/3", "2/3", 0.1095], ["C", "2b", "1/3", "2/3", 0.3594], ["C", "2b", "1/3", "2/3", 0.4844], ["C", "2b", "1/3", "2/3", 0.7346], ["C", "2b", "1/3", "2/3", 0.9221]], "relaxed_in": "r²SCAN", "starting_structure": "a calculated one from the Materials Project"}, "ground_state": {"method": "r²SCAN", "program": "our DFT code", "energy_above_hull_meV_per_atom": 0, "magnetic_order": "none"}, "notes_on_the_results": {"notes": ["Charges from +1 to −1 were calculated, in a supercell of 288 atoms whose images lie 9.2 Å apart. There, at one mean-value k-point, away from Γ, VASP relaxed ten defect structures with PBEsol, and then, with r²SCAN, the best at each charge that the defect held. A relaxation stops, often at its first step in the second functional, once it is predicted to gain under 4 meV more in the first or 8 meV in the second, and that gain is counted. One that runs out of steps may have up to 50 meV left. The size correction (after Kumagai and Oba) uses a static permittivity of 9.8 to 10.3 by axis. Of three sites it is on the one that is lowest at a charge of −1, by 0.04 and 0.06 eV in PBEsol. Its other charges were started only there, and on another site its levels may differ. Of the eight sites that Si has, only three were calculated.", "Aligned by the mean electrostatic potential, HSE06's valence-band top lies 0.49 eV below r²SCAN's, and its conduction-band bottom 0.03 eV above r²SCAN's, whose gap is 2.35 eV with the supercell's settings. Unless it is said below, a deep level stays put while those edges move, so its depth changes by that edge's shift.", "No positive state was found to be stable in the gap (though the crossing (+1/0) lies only 0.47 eV inside the valence band). It isn't clear whether one of its orbitals shifts with a band edge from r²SCAN to HSE06, which leaves its acceptor level (between 0.11 and 0.60 eV above the valence-band top) unsettled.", "At a charge of −1, it has 4 C at 1.77 Å, where Si had 4 C at 1.89 Å. At a charge of 0, with one unpaired electron and 33% of the atoms' spin on five C, it has 4 C at 1.75 to 1.81 Å, where Si had 4 C at 1.89 Å.", "At a charge of 0 the defect can capture an electron from the conduction-band bottom, which frees 2.27 eV. Its luminescence isn't settled, since its level (0/−1) turns on whether one of its orbitals moves with a band edge, which is in doubt, so these numbers are only for information. The atoms then move, by 0.7 amu^½ Å in mass-weighted distance, and give 0.16 eV to phonons, so the emission peaks at 2.11 eV. By the forces that set off that motion, the phonons' mean energy is 111 meV, and so the Huang–Rhys factor is 1.4. That makes the band 0.31 eV wide at half its height in the cold, and 0.31 eV at 300 K. The two states' parabolas cross 7.2 eV up, which is the classical barrier to capture without light. Any error in HSE06's gap passes into these energies.", "These numbers aren't settled, and are only for information. With the Fermi level at the valence-band top, the formation energy came out at 2.35 eV at a charge of 0. Counted from the valence-band top, the runs put the level (0/−1) at 0.60 eV.", "At a charge of +1, where it isn't stable, the last carriers may be the band's own, which only so small a cell holds near the defect. Only the nearest neighbours are listed, so longer bonds may be left out. HSE06 often makes so wide a gap too narrow, by a few tenths of an eV or, in the widest, by over 2 eV, so levels may lie further from one edge or both than is given, and one just inside the true gap may be missed. The edges' error also passes into the formation energies of charged states, and of those with a shallow or localised carrier.", "The remaining notes are on the crystal's structure and ground state.", "One structure of this formula that might lie lower, SiC (a second form in space group R3m, with 98 atoms in its primitive cell), went uncalculated, so the energy above the hull may be too low."]}, "run_times": {"this_property": ["Our DFT code, r²SCAN single point (32 atoms, 64 k-points): 8 s on 4 vCPUs (AMD EPYC).", "Our DFT code, HSE06 single point (32 atoms, 64 k-points): 62 s on 16 vCPUs (AMD EPYC).", "Our DFT code, r²SCAN single point with band energies (32 atoms, 100 k-points, bands at 4 k-points): 11 s on 4 vCPUs (AMD EPYC).", "Our DFT code, r²SCAN DFPT Γ-point phonons, permittivity and Born charges with their ground state (32 atoms, 64 k-points, further k-points of its own for the field's response): 94 s on 16 vCPUs (AMD EPYC).", "pydefect, finite-size charge corrections, 13 runs: 3 to 13 s each on 4 vCPUs, summing to 80 s.", "Its runs, timed or not, include those on the perfect crystal, and any on an element, but not those behind its hull of competing phases."]}}